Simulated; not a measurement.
{"formula": "FrLa2F7", "space_group": "Cmmm", "property": "band gap", "method": {"name": "HSE06, without phonons or spin–orbit coupling, but for the values that name the coupling", "program": "dft"}, "notes": ["The change that spin–orbit coupling makes to the gap is from HSE06 made self-consistent with it.", "The remaining notes are on the crystal's structure and ground state.", "Nearly all the compounds of Fr from which the hull is built are copies of like elements' compounds, so a missing competing phase is likelier than usual."], "structure": {"cell": {"a": 7.509, "b": 12.205, "c": 4.682}, "sites": [["Fr", "2a", 0, 0, 0], ["La", "4j", 0, 0.3073, 0.5], ["F", "2c", 0.5, 0, 0.5], ["F", "4i", 0, 0.2889, 0], ["F", "8q", 0.1892, 0.1472, 0.5]], "relaxed_in": "r²SCAN", "starting_structure": "a guess, made by putting other elements into another crystal's structure, with its cell estimated from like compounds, by learned potentials and a fit to DFT's volumes"}, "values": {"band_gap_eV": 8.13, "gap_type": "direct", "valence_top_at": "Γ", "conduction_bottom_at": "Γ", "least_direct_gap_eV": 8.13, "band_gap_with_spin_orbit_eV": 8.05, "least_direct_gap_with_spin_orbit_eV": 8.05}, "ground_state": {"method": "r²SCAN", "program": "dft", "energy_above_hull_meV_per_atom": 51, "band_gap_eV": 6.88, "band_gap_with_spin_orbit_eV": 6.83, "magnetic_order": "none"}, "notes_on_the_results": {"on_the_method": {"known_error": "In our tests on 19 halides to which it gave over 6 eV, HSE06 was 2 eV narrower than the measured gap on average."}}, "run_times": {"this_property": ["HSE06 single point with band energies (10 atoms, 36 k-points, bands at 6 k-points): 6 s on 16 vCPUs (AMD EPYC).", "HSE06 single point (10 atoms, 36 k-points): 11 s on 16 vCPUs (Intel Xeon).", "HSE06+SOC single point (10 atoms, 36 k-points): 5.2 min on 32 vCPUs (Intel Xeon).", "Together these used 2.8 vCPU-hours."]}}